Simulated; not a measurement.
{"property": "core-level binding energies and their shifts (XPS)", "surface": "hydroxylated monoclinic HfO₂(-111), with 2.3 terminal OH and 2.3 bridging OH per nm²", "species": "GaMe3 (trimethylgallium), adsorbed whole. Its Ga is bonded to 1 O of the surface.", "structure_from": "r²SCAN+rVV10 in our DFT code relaxed it, after a search with a learned potential. It's the lowest structure found in which the adsorbate stays whole, and its reactions, which may lead lower, weren't searched for. In that functional it lies at -1.34 eV from the clean slab and the free adsorbate.", "series": ["Core levels after adsorption of compounds of Ga on hydroxylated monoclinic HfO₂(-111), with 2.3 terminal OH and 2.3 bridging OH per nm², changing the ligands", "Core levels after adsorption of the compounds MMe3 on hydroxylated monoclinic HfO₂(-111), with 2.3 terminal OH and 2.3 bridging OH per nm², changing the central atom M", "Core levels after adsorption of GaMe3 on hydroxylated crystalline oxides, changing the oxide", "Core levels after adsorption of GaMe3 on hydroxylated HfO₂, changing its form and face", "Core levels after adsorption of GaMe3 on the metals, nitrides and oxides that meet in selective deposition, changing the surface", "Core levels after adsorption of GaMe3 on monoclinic HfO₂(-111), changing how the surface is ended"], "slab": "The slab was cut from the bulk crystal, with 3 trilayers, of which the lowest is held. Water was split on it, at places that were sought with the learned potential PET-MAD and ranked in r²SCAN+rVV10. Its back has the same ending, which is held too. Here its cell has 21 H, 78 O, 36 Hf, Ga and 3 C in all, on 1.31 nm², which makes 0.76 of the added species per nm². A terminal OH can lean over to bridge two Hf at almost no change of energy, so an adsorbate can move it. On the like face of ZrO₂ every OH is bridging.", "definition": "A binding energy is the energy that takes one electron out of that atom's core shell, with the other electrons relaxed and the nuclei held, as in the main line of an X-ray photoelectron spectrum (XPS). It counts from the clean face's vacuum level, with the substrate's own lines held where they are on the clean face, as spectra are aligned in practice. A measured spectrum counts from the sample's Fermi level, and so lies several eV lower, so it's the distances between the lines here, the substrate's included, that compare with one. A shift is this line less the other, so that a positive one is a higher binding energy. Its initial-state part is the change in the depth of the shell's Kohn–Sham level without a hole, and its final-state part is the rest, which is negative where the hole is better screened. Satellites, multiplets and vibrations are left out.", "method": "Plane-wave PAW DFT in VASP 6.6.1, in r²SCAN, HSE06 and PBEsol, all on that one structure, with a cutoff of 450 eV, real-space projectors, Gaussian smearing of 0.05 eV, the Γ point, and the Coulomb kernel cut off across the vacuum. The PAW files are H, O, Hf_sv_GW, Ga_d and C. Each energy is the difference of two self-consistent total energies, with and without the hole (ΔSCF). The hole is spherical and has no spin, and the rest of the core is frozen. The runs have no spin. The electron leaves the slab. Our own classical correction turns the thin slab, with a hole in every cell, into a thick solid with one hole. It treats the hole as a charge in a layered dielectric (after Komsa and Pasquarello, Phys. Rev. Lett. 110, 095505, 2013), whose permittivity is the slab's own answer to a field in r²SCAN. With a hole the bands' fillings are held, with few or no empty bands, so VASP's warnings of too few bands and of their order are expected. The energy is minimised until a step gains under 3 meV, or for at most 16 steps (twice, if those still gain over 30), in PBEsol from the ground state's orbitals, and then in each other functional from the last one's. That aims at the state which grows out of the ground state, though where the hole pulls an empty level down, electrons can drift into it. Charges are Bader's, from critic2, and count the hole's own. They're only a rough guide to a shift, since a hole makes its atom's basin swell, and the border between two atoms of one element moves easily. So a species' gain of Bader electrons overstates what the hole draws from the slab, most of all where its atom is bonded to the surface. A bond here is a distance within about 0.4 Å of the sum of two covalent radii.", "scale": "The calculation gives only differences, so each functional is made to match one measured line of each element, which no shift depends on: Ga 2p3/2 at 1116.4 eV from the Fermi level in gallium (as given by the X-Ray Data Booklet), with HSE06 made to match r²SCAN on GaMe3 gas instead; C 1s at 290.84 eV in CH4 gas (as given by Wang and Chong, 2025); O 1s at 539.9 eV in H2O gas (as given by Ozaki et al., 2016); Hf 4f7/2 at 14.2 eV from the Fermi level in hafnium (as given by the X-Ray Data Booklet), with HSE06 made to match r²SCAN on HfCl4 gas instead. ", "known_errors": "Our lab check was on OH, water and small molecules on oxides, half of them on TiO₂. r²SCAN missed 14 measured shifts between two lines of one element in one sample by 0.30 eV on average, or 11% of their mean size (HSE06 by 0.31 eV and PBEsol by 0.29 eV), and by 1.1 at most, and had the right sign in 14 of the 14 of 0.2 eV or more. It missed 4 distances between lines of unlike elements by 0.34 eV on average, or 0.16% (HSE06 by 0.26 eV and PBEsol by 0.53 eV), and by 0.5 at most. That met our own marks. It had no case like this one, with such a species on this sort of substrate, so these values' errors may be larger. The scale of Ga and Hf is set in a metallic crystal, and carries over to other materials less well. On such scales r²SCAN's binding energies of gases were off from measurements by -0.1 to +0.1 eV for Sn, -1.2 to -0.3 eV for Ti, -1.1 to -0.3 eV for Cr, +0.3 to +0.4 eV for Fe and +0.2 to +0.9 eV for Co (at most 0.3%), and no other element was tested. A distance between such a line and another element's has that error too, and shifts between like compounds should be surer. On the molecules by which we chose the PAW files, r²SCAN's shifts differed on average from those of all-electron PySCF, whose whole core relaxes, by 0.04 eV for Ga (2%; 4 molecules; 0.29 eV in the final-state part alone), 0.05 eV for C (1%; 10 molecules; 0.03 eV in the final-state part alone), 0.03 eV for O (2%; 8 molecules; 0.05 eV in the final-state part alone) and 0.04 eV for Hf (2%; 3 molecules; 0.25 eV in the final-state part alone). In tests on a few insulators and semiconductors, a line moved by 0.03 eV on average and 0.16 at most with the holes twice as far apart, at the same coverage (21 holes, in PBEsol); by 0.03 eV on average and 0.10 at most with a thicker slab (9 holes, in PBEsol); by 0.01 eV on average and 0.08 at most with a finer k-mesh (15 holes, in PBEsol); by 0.03 eV on average and 0.13 at most with a cutoff of 600 eV and exact projectors (9 holes, in r²SCAN). Between our thin slabs of one compound, the distance of the substrate's own lines from each other varies by up to about 0.4 eV (0.7 in SrTiO₃). No shift of a surface species from a free molecule was checked against measurements, and such a one also has the error of the face's vacuum level. The lines are for this coverage, and include the field of the species in the other cells. In three PBEsol tests outside metals, a quarter of the coverage moved a line by 0.14 to 0.37 eV, or 14 to 27% of the species' change to the vacuum level. A line also depends on its structure: bonds 0.02 Å shorter moved one molecule's Hf 4f by 0.22 eV.", "substrate": {"about": "Its own lines are of a hole on one atom near the clean slab's middle, which is only 5 Å under its outermost atoms, moved by their initial-state shifts to the mean of that element's atoms there.", "binding_energy_eV": {"Hf 4f7/2": {"r²SCAN": 21.33, "HSE06": 21.31, "PBEsol": 20.97}, "O 1s": {"r²SCAN": 535.2, "HSE06": 535.2, "PBEsol": 535.35}}, "standard_deviation_of_those_atoms'_levels_in_r²SCAN_eV": {"Hf": 0.05, "O": 0.21}, "electronic_permittivity_in_the_slab's_middle_in_r²SCAN": 4.5, "change_of_the_vacuum_level_from_the_clean_face's_in_r²SCAN_eV": 0.19}, "lines": [{"line": "Ga 2p3/2", "atom": "Ga1", "which_is": "Ga in GaMe3, bonded to 3 C, and to O of the surface", "atoms_like_it_with_itself": 1, "bond_lengths_ang": {"C": [1.97, 1.99, 2.0], "surface O": [2.07]}, "height_over_the_clean_face's_outermost_heavy_atom_ang": 1.5, "binding_energy_eV": {"r²SCAN": 1121.27, "HSE06": 1121.28, "PBEsol": 1121.14}, "shifts": [{"from": "free GaMe3's Ga bonded to 3 C", "eV": {"r²SCAN": -1.88, "HSE06": -1.88, "PBEsol": -1.93}, "initial-state_part_in_r²SCAN_eV": -0.69, "final-state_part_in_r²SCAN_eV": -1.19}], "in_r²SCAN": {"bader_charge_without_and_with_the_hole_e": [1.36, 1.64], "species'_gain_of_bader_electrons_with_the_hole": 0.17, "correction_for_the_hole's_images_already_included_eV": 2.8}}, {"line": "C 1s", "atom": "C2", "which_is": "C in GaMe3, bonded to 3 H and Ga", "atoms_like_it_with_itself": 1, "bond_lengths_ang": {"H": [1.09, 1.09, 1.09], "Ga": [1.97]}, "height_over_the_clean_face's_outermost_heavy_atom_ang": 3.1, "binding_energy_eV": {"r²SCAN": 288.33, "HSE06": 288.34, "PBEsol": 288.4}, "shifts": [{"from": "free GaMe3's C bonded to 3 H and Ga", "eV": {"r²SCAN": -1.25, "HSE06": -1.25, "PBEsol": -1.28}, "initial-state_part_in_r²SCAN_eV": -0.37, "final-state_part_in_r²SCAN_eV": -0.88}], "in_r²SCAN": {"bader_charge_without_and_with_the_hole_e": [-0.39, -1.21], "species'_gain_of_bader_electrons_with_the_hole": 0.11, "correction_for_the_hole's_images_already_included_eV": 3.04}}, {"line": "C 1s", "atom": "C3", "which_is": "C in GaMe3, bonded to 3 H and Ga", "atoms_like_it_with_itself": 2, "bond_lengths_ang": {"H": [1.09, 1.1, 1.1], "Ga": [1.99]}, "height_over_the_clean_face's_outermost_heavy_atom_ang": 1.0, "binding_energy_eV": {"r²SCAN": 288.34, "HSE06": 288.36, "PBEsol": 288.39}, "shifts": [{"from": "free GaMe3's C bonded to 3 H and Ga", "eV": {"r²SCAN": -1.23, "HSE06": -1.23, "PBEsol": -1.29}, "initial-state_part_in_r²SCAN_eV": 0.09, "final-state_part_in_r²SCAN_eV": -1.32}], "in_r²SCAN": {"bader_charge_without_and_with_the_hole_e": [-0.49, -1.23], "species'_gain_of_bader_electrons_with_the_hole": 0.13, "correction_for_the_hole's_images_already_included_eV": 2.72}}, {"line": "O 1s", "atom": "O4", "which_is": "surface O bonded to H and Hf, and to Ga of the species", "atoms_like_it_with_itself": 1, "bond_lengths_ang": {"H": [0.96], "Hf": [2.13], "species Ga": [2.07]}, "hydrogen_bonds": ["accepted from O, 1.98 Å from the H"], "height_over_the_clean_face's_outermost_heavy_atom_ang": 0.1, "binding_energy_eV": {"r²SCAN": 536.68, "HSE06": 536.65, "PBEsol": 536.69}, "shifts": [{"from": "the substrate's own line", "eV": {"r²SCAN": 1.48, "HSE06": 1.45, "PBEsol": 1.34}, "initial-state_part_in_r²SCAN_eV": 0.54, "final-state_part_in_r²SCAN_eV": 0.94}], "in_r²SCAN": {"bader_charge_without_and_with_the_hole_e": [-1.3, -0.88], "correction_for_the_hole's_images_already_included_eV": 2.58}}], "agreement_of_the_functionals": {"shifts_whose_sign_they_agree_on": 4, "shifts_whose_sign_they_disagree_on": 0, "their_mean_span": "0.07 eV, or 5% of the shifts' mean size"}, "clean_face's_top_atoms'_binding_energies_in_r²SCAN_eV": ["O bonded to H and Hf, 0.0 Å deep: 535.96", "O bonded to H and 2 Hf, 0.6 Å deep: 536.22", "O bonded to 3 Hf, 1.3 Å deep: 534.75", "O bonded to 3 Hf, 1.2 Å deep: 535.15", "O bonded to 4 Hf, 2.8 Å deep: 535.51", "O bonded to 3 Hf, 2.0 Å deep: 534.75", "O bonded to 3 Hf, 1.7 Å deep: 535.11", "O bonded to 3 Hf, 3.2 Å deep: 535.19"], "structure": {"about": "In Å, with z along the outward normal. The atoms with lines are numbered, and the rest of the species and the slab's nearest atoms follow.", "cell_ang": [[11.87, 0.0, 0.0], [-4.945, 11.033, 0.0], [0.0, 0.0, 25.0]], "atoms": ["Ga1 0.00 0.00 0.00", "C2 1.25 0.08 1.52", "C3 -0.95 1.67 -0.52", "O4 1.45 -0.29 -1.45", "H -1.22 2.19 0.40", "H -1.92 1.44 -0.99", "H -0.38 2.40 -1.10", "H 1.94 0.92 1.43", "H 1.84 -0.84 1.62", "H 0.71 0.21 2.46", "C -1.28 -1.54 -0.02", "H -1.90 -1.39 0.87", "H -2.03 -1.52 -0.83", "H -0.85 -2.54 0.04", "H 2.29 -0.32 -0.99", "H 0.71 -2.11 -1.72", "Hf 1.72 0.20 -3.51", "H -3.35 3.23 -1.01", "O -2.63 -0.09 -2.75", "Hf -1.53 -1.95 -3.18", "Hf -1.39 1.48 -3.41", "O 0.65 2.04 -3.33", "O 0.21 -2.78 -2.22", "O -1.81 3.54 -2.94", "O -0.26 -0.34 -3.42", "O 3.75 -0.16 -2.84", "O 0.81 4.65 -2.19", "O -4.14 3.28 -1.56", "O -2.46 -3.86 -2.87", "H -4.93 1.72 -1.78", "O 2.16 -1.75 -4.20", "H -4.05 -4.09 -0.98", "H 1.32 5.39 -1.77", "O -3.46 1.92 -4.18"]}, "run_times": ["the ground state of a slab in VASP, in PBEsol and then r²SCAN and then HSE06, with its answer to a field (139 atoms): 4,718 s on 16 vCPUs (Intel Xeon).", "a core hole of a slab in VASP, in PBEsol and then r²SCAN and then HSE06, 4 runs (139 atoms): 2,329 to 3,209 s each on 16 vCPUs (AMD EPYC)."]}